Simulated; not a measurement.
{"material": "amorphous SiO₂/largely crystalline HfO₂ with an oxide layer of 50% Be and 50% Tm", "family": "dipole layers between amorphous silica and largely crystalline hafnia", "design": {"dopant": "Be", "codopant": "Tm", "share": 50}, "added_cations_1e14_per_cm2": {"Be": 3.63, "Tm": 3.63}, "method": "Learned potentials made this structure. NEP89 quenched the two films, and PET-MAD relaxed them, and then, with every mass set to 25 u, melted the middle of the stack at 5000 K, held it at 3200 K for 4.5 ps, cooled it to 1400 K in 9 ps and then to 100 K, and relaxed it. r²SCAN in our DFT code at 500 eV (PAW, Γ point, dipole correction) then relaxed it for up to 12 steps, towards 0.12 eV/Å. Atoms tagged 0 stayed where the potentials put them, and those tagged 2 moved as one body. The undoped stacks' and crystalline oxides' values were calculated beforehand in our DFT code, with the same PAW files. A threshold shift is the vacuum step of a blank, which is the same stack with a layer of HfO₂, less this stack's. The learned potential is poor for open 4f shells, so it melted Lu in place of Tm, and only the DFT relaxation tells the two apart. There Tm is trivalent, with its 4f electrons held in the core, so their levels are left out of the gap.", "check_against_measurements": "This method missed its check: for six elements, differences between mean shifts were 0.32 V off, where 0.25 was allowed and predicting no change gives 0.44. That supports a large change's direction, and not its size. The other quantities are unchecked. No measured shift was compared for Be. No measured shift was compared for Tm.", "limits": "There is no silicon channel, gate metal or fixed charge, and the layer was put at the interface by hand. The potentials have no explicit long-range electrostatics. PET-MAD's energies favour large dipoles more than r²SCAN's do, so it probably exaggerates differences between layers. The slab's free faces can set its gap. The melt's height is fixed by an assumed volume for each oxide, which the added thickness mostly repeats.", "note": "This is one small glass. Its step scatters from glass to glass by 0.6 to 1.2 V, depending on the layer, so only the mean of many is a prediction. A state's shares are as our DFT code divides it among the atoms, and another division would give other shares.", "caution": "Some of these results are doubtful; see the notes after them.", "zero_of_the_shifts": "The blank only adds HfO₂ to HfO₂, which should shift nothing, yet its vacuum step lies 0.26 ± 0.05 V from that of the stack with no layer, for an unknown cause. So the zero of these shifts is unsure by about that much, and those from the blank were mostly more negative than the measured ones. This layer's mean shift is negative from the blank and positive from the stack with no layer, so the calculation doesn't show which way it moves a threshold.", "threshold_shift_of_all_cells_V": {"mean": -0.06, "standard_error": 0.083, "cells": 127, "mean_from_the_stack_with_no_layer": 0.203}, "r2SCAN": {"vacuum_step_hafnia_less_silica_eV": -1.386, "slab_gap_eV": 4.244, "highest_filled_state_shares": {"O": 0.95, "Si": 0.0, "Hf": 0.03, "Be": 0.0, "Tm": 0.02}, "lowest_empty_state_shares": {"O": 0.39, "Si": 0.0, "Hf": 0.61, "Be": 0.0, "Tm": 0.0}, "threshold_shift_V": 0.435, "largest_force_left_eV_per_angstrom": 0.068, "dopants": {"Be": {"effective_coordination_number": 2.96, "oxygen_bond_angstrom": 1.553, "share_of_its_oxygens_on_Si": 0.36, "share_of_its_oxygens_on_Hf": 0.73}, "Tm": {"effective_coordination_number": 5.33, "oxygen_bond_angstrom": 2.203, "share_of_its_oxygens_on_Si": 0.2, "share_of_its_oxygens_on_Hf": 0.9}}, "Si_O_Si_bridges": 43, "oxygens_on_one_Si": 9, "O_O_bonds": 0}, "structure_from_the_learned_potentials": {"cell_angstrom": [10.5, 10.5, 28.0], "elements": "O O O O Si O O Si O O O Si O O Si O O Si O O O O O O O O O O Si O Si O Si O O Si O Si O O O O Si O Si O O Si O O Si Si Si O O Si O O O O O Si Si O Si Si O Si Si Si O O O O O O O O O O Hf Hf Hf Hf Hf O Hf O O Hf Hf O O O O O O O O Hf O O O Hf Hf O Hf O O Hf Hf O Hf O O Hf O O O O O O Hf O O Hf Hf Hf O O Hf Hf Hf O Hf O O O O O O O O O O Be O Be O Tm Tm Be Tm O Be O O Tm O O O O", "tags": "010000101011000010001100101101100111011101101010101010001111111000110110212121212221211122121222221122121221111222212111122112112111222211111221111111111111111111", "positions_angstrom": [[1.927, 1.31, 7.51], [7.606, 7.999, 9.787], [3.949, 4.829, 5.739], [0.362, 1.265, 5.389], [1.901, 1.433, 5.877], [4.692, 8.739, 5.255], [4.843, 6.071, 14.505], [2.369, 4.428, 5.869], [1.82, 1.77, 11.699], [0.579, 6.617, 7.313], [0.947, 6.274, 11.538], [4.805, 4.474, 14.392], [9.398, 4.539, 7.09], [5.057, 4.369, 7.939], [8.849, 8.543, 5.934], [2.846, 0.21, 5.363], [1.747, 9.582, 12.055], [0.757, 1.27, 8.626], [10.086, 7.746, 5.213], [2.122, 8.178, 5.734], [3.58, 9.806, 13.951], [8.745, 6.048, 11.173], [7.41, 8.107, 5.302], [7.438, 3.297, 8.315], [5.78, 3.614, 10.419], [5.612, 6.641, 6.548], [4.76, 8.082, 9.594], [3.736, 7.842, 12.085], [5.364, 5.053, 6.508], [10.424, 3.668, 12.246], [5.77, 3.003, 11.924], [6.166, 9.104, 7.373], [8.04, 3.655, 6.838], [3.476, 3.732, 14.994], [0.017, 5.084, 9.404], [8.993, 8.451, 9.089], [9.86, 1.13, 7.822], [1.269, 0.312, 11.233], [5.041, 1.547, 11.619], [0.457, 2.538, 9.656], [2.357, 2.89, 5.315], [10.128, 0.916, 11.534], [7.361, 6.57, 10.506], [6.804, 4.389, 6.027], [0.423, 2.558, 11.291], [1.598, 4.3, 7.324], [5.631, 9.498, 11.688], [5.981, 8.136, 6.065], [7.396, 0.774, 10.859], [1.528, 5.65, 5.114], [5.82, 0.38, 10.834], [9.491, 1.085, 6.235], [6.268, 4.173, 9.026], [8.904, 10.156, 5.783], [3.611, 9.394, 7.561], [0.962, 7.053, 5.795], [4.836, 3.954, 12.848], [10.221, 7.625, 9.698], [9.19, 9.925, 9.711], [1.298, 0.093, 9.64], [6.922, 5.622, 9.292], [8.734, 10.441, 11.189], [5.062, 8.041, 11.204], [8.875, 8.168, 7.509], [4.966, 9.235, 8.452], [0.256, 5.11, 7.828], [6.129, 6.854, 11.53], [10.26, 6.231, 10.522], [3.306, 9.262, 5.961], [2.778, 8.757, 13.018], [5.279, 0.09, 9.329], [8.444, 2.309, 6.015], [2.459, 6.374, 22.824], [2.441, 10.477, 19.2], [2.455, 1.124, 22.827], [5.767, 10.476, 19.198], [5.957, 8.814, 22.883], [8.044, 4.57, 17.556], [4.204, 1.164, 20.873], [2.516, 7.688, 19.162], [9.458, 5.002, 21.352], [4.207, 2.417, 22.457], [0.708, 7.666, 22.454], [7.417, 0.892, 18.507], [7.706, 7.666, 22.454], [1.751, 7.68, 13.681], [0.781, 6.603, 18.764], [9.401, 0.26, 19.17], [7.706, 1.166, 20.872], [0.708, 2.416, 22.455], [3.731, 1.588, 15.357], [2.458, 8.814, 22.886], [3.003, 7.774, 15.963], [0.709, 3.888, 21.066], [0.703, 1.165, 20.871], [2.458, 3.565, 22.884], [9.456, 6.37, 22.825], [7.704, 6.416, 20.87], [4.65, 8.093, 17.853], [10.371, 1.853, 15.759], [5.956, 6.373, 22.824], [9.458, 3.562, 22.878], [2.46, 5.189, 19.151], [2.46, 10.252, 21.358], [0.798, 1.335, 18.796], [5.957, 1.124, 22.827], [5.957, 5.003, 21.354], [7.685, 10.006, 17.131], [9.697, 5.094, 19.204], [5.208, 7.396, 15.924], [4.198, 1.344, 18.705], [7.707, 9.139, 21.067], [5.957, 10.253, 21.357], [9.458, 8.81, 22.878], [5.958, 3.564, 22.881], [7.829, 6.286, 18.604], [4.205, 6.414, 20.868], [8.603, 9.47, 12.437], [9.51, 3.358, 14.761], [10.29, 2.819, 17.659], [5.999, 5.374, 19.201], [4.207, 3.887, 21.067], [4.207, 7.665, 22.454], [6.867, 6.923, 16.983], [0.571, 0.322, 17.098], [7.708, 2.417, 22.455], [2.818, 9.007, 17.614], [6.129, 3.797, 17.424], [4.207, 9.137, 21.068], [2.423, 2.504, 18.626], [0.981, 7.116, 15.53], [4.141, 6.418, 18.843], [9.459, 10.252, 21.355], [0.711, 9.139, 21.068], [2.458, 5.002, 21.354], [7.707, 3.889, 21.066], [5.898, 2.522, 18.974], [6.027, 8.827, 14.749], [9.742, 8.18, 15.426], [9.383, 7.572, 18.73], [1.008, 5.612, 16.939], [9.458, 1.12, 22.827], [0.706, 6.413, 20.87], [0.457, 5.61, 14.131], [1.736, 1.888, 15.229], [9.424, 4.063, 18.049], [6.083, 3.906, 15.282], [10.257, 4.25, 13.725], [4.378, 2.59, 17.001], [9.572, 9.257, 17.441], [7.444, 2.326, 14.64], [5.129, 9.992, 14.209], [8.194, 9.282, 14.499], [5.477, 0.99, 14.513], [1.095, 6.41, 12.977], [7.175, 2.845, 12.647], [8.984, 0.69, 14.901], [2.603, 4.088, 17.117], [4.399, 5.289, 17.185], [3.722, 0.225, 16.911], [7.365, 2.18, 16.925], [0.955, 8.169, 17.363]]}, "structure_after_r2SCAN": {"cell_angstrom": [10.5, 10.5, 28.0], "elements": "O O O O Si O O Si O O O Si O O Si O O Si O O O O O O O O O O Si O Si O Si O O Si O Si O O O O Si O Si O O Si O O Si Si Si O O Si O O O O O Si Si O Si Si O Si Si Si O O O O O O O O O O Hf Hf Hf Hf Hf O Hf O O Hf Hf O O O O O O O O Hf O O O Hf Hf O Hf O O Hf Hf O Hf O O Hf O O O O O O Hf O O Hf Hf Hf O O Hf Hf Hf O Hf O O O O O O O O O O Be O Be O Tm Tm Be Tm O Be O O Tm O O O O", "tags": "010000101011000010001100101101100111011101101010101010001111111000110110212121212221211122121222221122121221111222212111122112112111222211111221111111111111111111", "positions_angstrom": [[1.927, 1.31, 7.51], [7.574, 7.957, 9.769], [3.949, 4.829, 5.739], [0.362, 1.265, 5.389], [1.901, 1.433, 5.877], [4.692, 8.739, 5.255], [4.627, 5.761, 14.525], [2.369, 4.428, 5.869], [1.769, 1.634, 11.724], [0.579, 6.617, 7.313], [0.915, 6.136, 11.523], [4.612, 4.167, 14.374], [9.398, 4.539, 7.09], [5.057, 4.369, 7.939], [8.849, 8.543, 5.934], [2.846, 0.21, 5.363], [1.642, 9.43, 12.017], [0.757, 1.27, 8.626], [10.086, 7.746, 5.213], [2.122, 8.178, 5.734], [3.456, 9.598, 13.934], [8.707, 6.024, 11.197], [7.41, 8.107, 5.302], [7.438, 3.297, 8.315], [5.732, 3.526, 10.391], [5.612, 6.641, 6.548], [4.736, 8.054, 9.567], [3.636, 7.707, 12.02], [5.364, 5.053, 6.508], [10.324, 3.53, 12.242], [5.668, 2.917, 11.892], [6.166, 9.104, 7.373], [8.04, 3.655, 6.838], [3.318, 3.342, 14.93], [-0.039, 5.053, 9.387], [8.97, 8.415, 9.09], [9.86, 1.13, 7.822], [1.21, 0.193, 11.212], [4.951, 1.461, 11.601], [0.459, 2.502, 9.682], [2.357, 2.89, 5.315], [10.078, 0.803, 11.532], [7.329, 6.543, 10.514], [6.804, 4.389, 6.027], [0.384, 2.438, 11.309], [1.598, 4.3, 7.324], [5.518, 9.416, 11.714], [5.981, 8.136, 6.065], [7.341, 0.669, 10.937], [1.528, 5.65, 5.114], [5.767, 0.297, 10.869], [9.491, 1.085, 6.235], [6.251, 4.137, 9.03], [8.904, 10.156, 5.783], [3.611, 9.394, 7.561], [0.962, 7.053, 5.795], [4.671, 3.812, 12.789], [10.185, 7.589, 9.727], [9.139, 9.897, 9.689], [1.265, 0.047, 9.612], [6.896, 5.58, 9.318], [8.687, 10.329, 11.191], [4.982, 7.96, 11.18], [8.875, 8.168, 7.509], [4.966, 9.235, 8.452], [0.256, 5.11, 7.828], [6.086, 6.816, 11.525], [10.215, 6.178, 10.525], [3.306, 9.262, 5.961], [2.647, 8.566, 12.976], [5.274, 0.063, 9.343], [8.444, 2.309, 6.015], [2.272, 5.94, 22.766], [2.247, 10.07, 19.153], [2.268, 0.69, 22.769], [5.586, 10.06, 19.131], [5.77, 8.38, 22.825], [7.866, 4.175, 17.481], [4.017, 0.73, 20.815], [2.34, 7.263, 19.131], [9.27, 4.568, 21.294], [4.02, 1.983, 22.399], [0.521, 7.232, 22.396], [7.224, 0.484, 18.422], [7.519, 7.233, 22.396], [1.635, 7.492, 13.654], [0.606, 6.201, 18.712], [9.211, -0.138, 19.106], [7.519, 0.732, 20.814], [0.52, 1.982, 22.397], [3.614, 1.187, 15.291], [2.27, 8.38, 22.828], [2.863, 7.46, 15.932], [0.522, 3.454, 21.008], [0.516, 0.731, 20.813], [2.27, 3.131, 22.826], [9.269, 5.937, 22.767], [7.517, 5.982, 20.812], [4.485, 7.686, 17.849], [10.256, 1.478, 15.693], [5.768, 5.939, 22.766], [9.27, 3.128, 22.82], [2.269, 4.763, 19.094], [2.272, 9.818, 21.3], [0.617, 0.946, 18.743], [5.77, 0.69, 22.769], [5.77, 4.569, 21.296], [7.515, 9.633, 17.025], [9.52, 4.67, 19.14], [5.062, 7.088, 15.899], [4.025, 0.95, 18.65], [7.52, 8.705, 21.009], [5.77, 9.819, 21.299], [9.27, 8.377, 22.82], [5.77, 3.13, 22.823], [7.652, 5.873, 18.548], [4.018, 5.98, 20.81], [8.563, 9.287, 12.379], [9.454, 3.056, 14.743], [10.15, 2.451, 17.59], [5.82, 4.956, 19.136], [4.02, 3.453, 21.009], [4.02, 7.231, 22.396], [6.71, 6.556, 16.938], [0.392, -0.051, 17.042], [7.52, 1.983, 22.397], [2.67, 8.622, 17.618], [5.926, 3.412, 17.394], [4.02, 8.703, 21.01], [2.25, 2.086, 18.576], [0.864, 6.831, 15.497], [3.952, 5.992, 18.791], [9.272, 9.818, 21.297], [0.524, 8.705, 21.01], [2.27, 4.568, 21.296], [7.519, 3.455, 21.008], [5.713, 2.119, 18.937], [5.866, 8.487, 14.678], [9.618, 7.89, 15.361], [9.203, 7.156, 18.68], [0.861, 5.272, 16.872], [9.27, 0.686, 22.769], [0.519, 5.979, 20.812], [0.392, 5.359, 14.096], [1.618, 1.47, 15.175], [9.257, 3.68, 17.955], [5.891, 3.587, 15.252], [10.172, 4.003, 13.735], [4.204, 2.199, 16.956], [9.402, 8.863, 17.406], [7.326, 2.069, 14.609], [5.033, 9.691, 14.148], [8.045, 8.985, 14.438], [5.419, 0.668, 14.478], [1.021, 6.196, 12.966], [7.047, 2.763, 12.661], [8.833, 0.396, 14.821], [2.398, 3.672, 17.058], [4.2, 4.884, 17.137], [3.584, -0.174, 16.867], [7.171, 1.811, 16.874], [0.796, 7.81, 17.353]]}, "notes_on_the_results": {"known_limit": "Where our DFT code holds a lanthanide's 4f shell in the core, it uses pslibrary's PAW files with an added f projector. That projector was set by agreement with VASP, so a repeat in VASP isn't wholly independent. "}, "run_times": ["melt and quench of 2 cells with the learned potential PET-MAD, 64 runs (162 atoms): 2,083 to 5,245 s each on 4 vCPUs (AMD EPYC, Intel Xeon).", "r²SCAN relaxation in our DFT code, 128 runs (162 atoms): 116 to 1,040 s each on 16 vCPUs (AMD EPYC, Intel Xeon).", "HSE06 single point in our DFT code, 4 runs (162 atoms): 441 to 1,067 s each on 16 vCPUs (AMD EPYC, Intel Xeon)."]}